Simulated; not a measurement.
{"formula": "Sc2ZrPt9", "space_group": "P4/mmm", "property": "orbital make-up of the electronic states", "method": {"name": "r²SCAN, with Löwdin's projections of the states", "program": "our DFT code", "known_error": "In our tests on 61 crystals, our DFT code and VASP agreed within 0.05 eV on a centre and 1 point on a share nine times in ten, but another choice of orbitals often changes a share by 10 to 60% of itself, and typically moves a centre by 0.1 eV, or by 0.3 for an early metal's d and 0.7 for a metal's p."}, "notes": ["Our DFT code projects the states on free atoms' orbitals, made orthogonal by Löwdin's method, and our own script averages over energy, so counts and shares are approximate.", "A shell's centre is the mean energy of the middle 80% of its filled states, over all its element's atoms, and its marks are the means around their 10% and 90% points. Its count includes its share of the bonds, so a formally empty shell has one too.", "Energies are from the Fermi level, and states are counted down to −12 eV, or −17 for Sc 3d and Zr 4d. A shell may have gaps between its marks, so its centre is a mean and needn't be a level. Weight in a distant band can pull a mark far out, and the centre too.", "Densities of states are of both spins, and are converged to about 5%, except beside narrow peaks and in dips. Those at the Fermi level are averaged over about 0.1 eV, so beside a steep edge they take in its tail.", "The rest of the states lies in shells that aren't named, such as most elements' outer s, or in no orbital, as between the atoms. Most metals' empty p shells aren't projected on, so their neighbours' counts and shares take in part of that weight.", "The d shell of Sc is wide enough to take in part of the neighbours' states, so its weight in the filled states and at the Fermi level can be too high.", "These states are calculated without spin–orbit coupling, which would split Pt 5d."], "values": {"filled_shells": {"Sc 3d": {"electrons_per_atom": 1.8, "centre_eV": -3.13, "lower_mark_eV": -5.8, "upper_mark_eV": -0.7}, "Zr 4d": {"electrons_per_atom": 2.9, "centre_eV": -3.71, "lower_mark_eV": -6.2, "upper_mark_eV": -0.8}, "Pt 5d": {"electrons_per_atom": 9.0, "centre_eV": -3.44, "lower_mark_eV": -5.6, "upper_mark_eV": -1.2}}, "states_at_the_fermi_level_per_eV_per_atom": 0.55, "mean_states_per_eV_per_atom_in_ranges_from_the_fermi_level": {"−1.5 to 0 eV": 0.77, "−0.3 to 0 eV": 0.72, "0 to 0.3 eV": 0.37, "0 to 1.5 eV": 0.14}, "shares_at_the_fermi_level_percent": {"Pt 5d": 83, "Sc 3d": 4, "Zr 4d": 3, "the rest": 11}, "states_at_the_fermi_level_per_eV_per_atom_of_its_element": {"Sc 3d": 0.12, "Zr 4d": 0.17, "Pt 5d": 0.6}}, "structure": {"cell": {"a": 3.994, "c": 11.97}, "sites": [["Sc", "2g", 0, 0, 0.3363], ["Zr", "1a", 0, 0, 0], ["Pt", "1c", 0.5, 0.5, 0], ["Pt", "2e", 0, 0.5, 0.5], ["Pt", "2h", 0.5, 0.5, 0.3338], ["Pt", "4i", 0, 0.5, 0.1674]], "relaxed_in": "r²SCAN", "starting_structure": "a calculated one from the Alexandria database"}, "ground_state": {"method": "r²SCAN", "program": "our DFT code", "energy_above_hull_meV_per_atom": 0, "magnetic_order": "none"}, "notes_on_the_results": {"notes": ["Within 1.5 eV of the Fermi level the density of states, per eV and atom and averaged over about 0.1 eV, is highest (0.90) at −1.05 eV. Within 1.5 eV of the Fermi level it is lowest (0.032) at +0.80 eV."]}, "run_times": {"this_property": ["Our DFT code, r²SCAN single point with density of states (12 atoms, 243 k-points, 1,734-point k-mesh for the density of states): 20 s on 16 vCPUs (AMD EPYC)."]}}